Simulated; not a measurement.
{"material": "amorphous Al₁O₁.₂₉N₀.₁₄ on 4H-SiC", "family": "amorphous insulators on GaN and silicon carbide", "design": {"channel": "4H-SiC", "host": "Al", "guest": "Al", "share": 0.2, "nitrogen": 0.1}, "what": "one cell of amorphous Al₁O₁.₂₉N₀.₁₄", "formula": "Al51N7O66", "method": "Quenched from the melt with the learned potential PET-MAD, which also gave the vibrations, and relaxed with its cell in r²SCAN (our DFT code). The gap with vibrations is from one snapshot, so its difference from the gap at rest is noisy. A gap is at Γ. It passes over one filled level for every 20 anions, and up to as many empty ones that are spread over fewer than ten atoms. Our DFT code is version 0.2.0, and VASP is version 6.6.1, in our patched build r10. PET-MAD gives forces in two ways, as the gradient of its energy and by a quicker direct prediction, which needn't agree with it. This cell was quenched with the gradient, and the glasses in the method's own check against measurements with the direct forces. The optical permittivity is from r²SCAN in VASP.", "check_against_measurements": {"summary": "Barriers for holes were compared with 18 photoemission values from three groups, mostly of simple oxides on GaN. A change of insulator within one group's values was 0.63 eV off, against 1.03 eV for predicting no change, but among the metal oxides alone it was hardly better than predicting no change. Barriers for electrons failed the same check (1.6 eV off, no better than no change), and oxynitrides, the interface's own dipole and the other properties are unchecked.", "properties": {"barrier for holes": {"bar": "missed, with an error in a change of 0.63 eV, where 0.5 was allowed and predicting no change gives 1.03", "least_change_taken_as_resolved": "0.65 eV"}}, "failed": {"barrier for electrons": "an error in a change of 1.63 eV, against a bar of 0.50 and 1.60 for predicting no change"}}, "known_limit": "Against 12 measured cases on GaN and SiC, ten of this method's conduction edges were within about 0.8 eV, as often high as low. MgO's was about 3 eV too low, and that of an oxide of Al and Ti 1.5 eV too high. So a change in the barrier for electrons between insulators was no better than predicting none.", "caveats": ["By our own rule, a cell is partly crystallised if its cations' strongest Bragg peak is over half a perfect crystal's. Glassy ones have 0.15 to 0.4 of it, and some lie between.", "The hybrid's gaps of these glasses can miss those of real films by about 2 eV either way. Silica's is 9.9 eV against a measured 8.9 (Afanas'ev and Stesmans, 2000), and MgO's barriers on GaN are 2.3 eV for holes and 0.1 for electrons, against a measured 1.2 and 2.8 (Supardan and colleagues, 2019)."], "quench_ps": 13.8, "partly_crystallised": false, "density_g_cm3": 3.269, "optical_permittivity_zz": 3.045, "gap_ev": {"r2scan": 4.194, "hse06": 5.154, "dielectric_dependent_pbe0": 6.648, "dielectric_dependent_pbe0_with_vibrations": 6.594}, "cations": {"Al": {"anions_around": 4.647, "median_bond_angstrom": 1.839}}, "largest_force_left_ev_angstrom": 0.019, "structure_from_learned_potential": {"lattice_angstrom": [[10.87, 0.0, 0.0], [0.0, 10.87, 0.0], [0.0, 0.0, 10.87]], "sites_fractional": [["Al", 0.4833, 0.2546, 0.0137], ["O", 0.7855, 0.6071, 0.3138], ["N", 0.4776, 0.9836, 0.2488], ["O", 0.7531, 0.0841, 0.2753], ["O", 0.8271, 0.2193, 0.1136], ["O", 0.3773, 0.9279, 0.7697], ["O", 0.8358, 0.571, 0.7721], ["Al", 0.4062, 0.0271, 0.0861], ["O", 0.9505, 0.5369, 0.5457], ["Al", 0.8954, 0.3457, 0.0492], ["O", 0.4248, 0.3839, 0.1091], ["N", 0.5563, 0.7429, 0.3881], ["O", 0.6934, 0.8336, 0.1958], ["O", 0.7899, 0.4289, 0.9584], ["Al", 0.3631, 0.0716, 0.5752], ["O", 0.3882, 0.1346, 0.9522], ["Al", 0.9023, 0.5733, 0.1984], ["Al", 0.7, 0.6454, 0.7209], ["Al", 0.9004, 0.0706, 0.1539], ["Al", 0.5476, 0.4247, 0.2618], ["O", 0.1919, 0.9697, 0.3435], ["Al", 0.6008, 0.3576, 0.7629], ["Al", 0.2723, 0.8776, 0.2356], ["Al", 0.0021, 0.5869, 0.7121], ["Al", 0.9294, 0.0025, 0.9118], ["Al", 0.9654, 0.3646, 0.5741], ["Al", 0.8794, 0.6892, 0.9077], ["O", 0.4168, 0.3987, 0.8122], ["O", 0.7458, 0.7666, 0.8313], ["Al", 0.6516, 0.6939, 0.2626], ["Al", 0.17, 0.1256, 0.1407], ["Al", 0.4216, 0.5603, 0.0883], ["O", 0.5553, 0.5499, 0.9792], ["O", 0.959, 0.2003, 0.6341], ["Al", 0.4235, 0.8109, 0.6528], ["Al", 0.1808, 0.6125, 0.9017], ["Al", 0.4233, 0.6448, 0.3913], ["O", 0.2805, 0.5505, 0.1852], ["O", 0.7625, 0.319, 0.7262], ["O", 0.2333, 0.788, 0.6294], ["Al", 0.6477, 0.9922, 0.1721], ["O", 0.0717, 0.3309, 0.4616], ["Al", 0.2507, 0.621, 0.5931], ["N", 0.8179, 0.654, 0.0711], ["Al", 0.6705, 0.775, 0.5059], ["O", 0.5766, 0.1249, 0.0814], ["Al", 0.3621, 0.8069, 0.8988], ["N", 0.3938, 0.9174, 0.517], ["O", 0.1906, 0.4585, 0.9696], ["O", 0.4284, 0.1648, 0.4611], ["Al", 0.2395, 0.3953, 0.1258], ["Al", 0.4501, 0.1494, 0.2987], ["O", 0.4318, 0.7091, 0.7835], ["Al", 0.096, 0.1282, 0.6902], ["Al", 0.6979, 0.5252, 0.0473], ["O", 0.9907, 0.7639, 0.6958], ["O", 0.5551, 0.3576, 0.6002], ["O", 0.1862, 0.3546, 0.2783], ["O", 0.6021, 0.8103, 0.6554], ["Al", 0.6923, 0.9022, 0.7572], ["O", 0.5343, 0.5917, 0.2025], ["O", 0.4142, 0.1642, 0.7002], ["Al", 0.4581, 0.5606, 0.8471], ["Al", 0.1249, 0.8388, 0.7561], ["O", 0.6555, 0.9393, 0.4551], ["O", 0.3442, 0.6239, 0.9606], ["O", 0.0036, 0.4181, 0.7219], ["O", 0.9403, 0.9124, 0.2177], ["Al", 0.5417, 0.518, 0.5622], ["Al", 0.1304, 0.3208, 0.9074], ["O", 0.0148, 0.6298, 0.3042], ["O", 0.1745, 0.2582, 0.0514], ["O", 0.3088, 0.7482, 0.3316], ["O", 0.5883, 0.5278, 0.7468], ["O", 0.8144, 0.9667, 0.6702], ["Al", 0.4496, 0.0592, 0.8233], ["O", 0.1788, 0.5801, 0.729], ["O", 0.9663, 0.4235, 0.1719], ["Al", 0.7409, 0.264, 0.2536], ["O", 0.1569, 0.7756, 0.1658], ["Al", 0.8315, 0.8362, 0.1043], ["O", 0.689, 0.4162, 0.1739], ["O", 0.1994, 0.0544, 0.5858], ["Al", 0.6951, 0.1134, 0.9488], ["O", 0.0506, 0.9933, 0.7772], ["O", 0.187, 0.2432, 0.7735], ["O", 0.9727, 0.3083, 0.9164], ["Al", 0.1128, 0.8708, 0.0353], ["O", 0.0355, 0.0414, 0.0334], ["Al", 0.8707, 0.4051, 0.817], ["O", 0.8585, 0.3021, 0.3606], ["O", 0.9176, 0.0102, 0.4617], ["Al", 0.7653, 0.0524, 0.4364], ["N", 0.7814, 0.992, 0.0428], ["O", 0.4863, 0.4905, 0.4027], ["Al", 0.0248, 0.952, 0.3523], ["O", 0.9498, 0.8363, 0.969], ["O", 0.7065, 0.1613, 0.5457], ["N", 0.1909, 0.7952, 0.9024], ["O", 0.0172, 0.6066, 0.8893], ["O", 0.4133, 0.6368, 0.5656], ["O", 0.8294, 0.1182, 0.847], ["O", 0.2168, 0.5684, 0.4371], ["O", 0.6017, 0.2617, 0.8995], ["Al", 0.5743, 0.2434, 0.4891], ["Al", 0.2189, 0.9008, 0.4997], ["O", 0.0349, 0.1449, 0.2445], ["Al", 0.9006, 0.6363, 0.4307], ["Al", 0.8091, 0.155, 0.6848], ["O", 0.4444, 0.8888, 0.0088], ["Al", 0.9276, 0.8761, 0.5769], ["O", 0.0633, 0.8445, 0.4765], ["N", 0.5796, 0.2654, 0.3195], ["Al", 0.1798, 0.648, 0.277], ["O", 0.8343, 0.77, 0.4955], ["O", 0.6776, 0.6111, 0.5601], ["Al", 0.3279, 0.3089, 0.7095], ["Al", 0.2135, 0.4022, 0.4359], ["Al", 0.0148, 0.3044, 0.306], ["O", 0.6092, 0.0225, 0.8294], ["O", 0.3359, 0.1634, 0.1872], ["Al", 0.5075, 0.9038, 0.3934], ["O", 0.295, 0.3821, 0.5722], ["O", 0.2406, 0.9765, 0.1039]]}, "structure_after_r2scan": {"lattice_angstrom": [[10.86, 0.143, -0.175], [0.143, 10.754, -0.071], [-0.175, -0.071, 11.009]], "sites_fractional": [["Al", 0.4863, 0.2555, 0.0106], ["O", 0.7862, 0.6076, 0.3105], ["N", 0.4868, 0.991, 0.2497], ["O", 0.7551, 0.0867, 0.2758], ["O", 0.8267, 0.2191, 0.1127], ["O", 0.3739, 0.9292, 0.7706], ["O", 0.8373, 0.5715, 0.7726], ["Al", 0.4039, 0.0277, 0.0897], ["O", 0.9552, 0.5348, 0.5432], ["Al", 0.8991, 0.339, 0.0454], ["O", 0.4249, 0.381, 0.1082], ["N", 0.5579, 0.7457, 0.3893], ["O", 0.6928, 0.8323, 0.194], ["O", 0.7921, 0.4275, 0.9563], ["Al", 0.3611, 0.0778, 0.5687], ["O", 0.3855, 0.1378, 0.9529], ["Al", 0.9025, 0.5728, 0.1979], ["Al", 0.6981, 0.6483, 0.7236], ["Al", 0.8986, 0.0679, 0.1541], ["Al", 0.5486, 0.4275, 0.262], ["O", 0.1853, 0.9652, 0.3466], ["Al", 0.6004, 0.3575, 0.7653], ["Al", 0.2584, 0.8728, 0.2371], ["Al", 0.003, 0.5863, 0.7113], ["Al", 0.9324, 0.9993, 0.9099], ["Al", 0.9696, 0.3623, 0.5712], ["Al", 0.8817, 0.6867, 0.9086], ["O", 0.4205, 0.4019, 0.8115], ["O", 0.7479, 0.7702, 0.8327], ["Al", 0.6482, 0.697, 0.2634], ["Al", 0.1647, 0.1232, 0.1405], ["Al", 0.418, 0.5571, 0.088], ["O", 0.5553, 0.5486, 0.9856], ["O", 0.9581, 0.1996, 0.6343], ["Al", 0.4204, 0.8102, 0.6532], ["Al", 0.1848, 0.6103, 0.8995], ["Al", 0.4278, 0.6474, 0.3903], ["O", 0.2772, 0.5469, 0.1814], ["O", 0.7598, 0.3162, 0.7302], ["O", 0.2376, 0.7854, 0.629], ["Al", 0.648, 0.9949, 0.1722], ["O", 0.0779, 0.3239, 0.4634], ["Al", 0.2573, 0.6038, 0.5937], ["N", 0.8213, 0.6528, 0.0682], ["Al", 0.6713, 0.7754, 0.5091], ["O", 0.5777, 0.1282, 0.0812], ["Al", 0.3635, 0.8104, 0.8977], ["N", 0.3938, 0.9194, 0.5165], ["O", 0.1967, 0.454, 0.9667], ["O", 0.4258, 0.1724, 0.4585], ["Al", 0.2394, 0.3899, 0.1275], ["Al", 0.4504, 0.1556, 0.2973], ["O", 0.4344, 0.7105, 0.7854], ["Al", 0.0974, 0.1267, 0.691], ["Al", 0.7014, 0.5228, 0.0466], ["O", 0.9922, 0.7632, 0.6931], ["O", 0.5516, 0.3592, 0.6031], ["O", 0.1845, 0.3568, 0.2798], ["O", 0.6024, 0.8098, 0.6564], ["Al", 0.6934, 0.9059, 0.7561], ["O", 0.5253, 0.5948, 0.2077], ["O", 0.4106, 0.1673, 0.698], ["Al", 0.4627, 0.563, 0.8504], ["Al", 0.1287, 0.835, 0.7524], ["O", 0.6553, 0.9423, 0.4589], ["O", 0.3459, 0.6239, 0.959], ["O", 0.0019, 0.4163, 0.7208], ["O", 0.9377, 0.911, 0.2198], ["Al", 0.5448, 0.5193, 0.5639], ["Al", 0.131, 0.3185, 0.907], ["O", 0.0149, 0.6283, 0.3047], ["O", 0.1658, 0.2566, 0.0532], ["O", 0.309, 0.7457, 0.327], ["O", 0.5922, 0.5291, 0.7526], ["O", 0.8128, 0.9668, 0.6685], ["Al", 0.4446, 0.0619, 0.8232], ["O", 0.1799, 0.5816, 0.7288], ["O", 0.9662, 0.4205, 0.1695], ["Al", 0.7428, 0.2663, 0.2528], ["O", 0.1492, 0.7709, 0.1631], ["Al", 0.8293, 0.8337, 0.1039], ["O", 0.6866, 0.4171, 0.173], ["O", 0.1983, 0.0575, 0.584], ["Al", 0.6944, 0.1119, 0.9493], ["O", 0.0534, 0.9934, 0.7762], ["O", 0.1887, 0.2446, 0.7726], ["O", 0.9735, 0.3037, 0.9124], ["Al", 0.1127, 0.8653, 0.0312], ["O", 0.0352, 0.0374, 0.0353], ["Al", 0.8712, 0.4048, 0.8148], ["O", 0.8622, 0.3082, 0.3591], ["O", 0.9146, 0.0094, 0.4631], ["Al", 0.7625, 0.0541, 0.4352], ["N", 0.7789, 0.9902, 0.045], ["O", 0.4899, 0.491, 0.4039], ["Al", 0.0199, 0.9489, 0.3563], ["O", 0.9503, 0.8348, 0.9681], ["O", 0.7081, 0.1659, 0.544], ["N", 0.193, 0.7955, 0.9008], ["O", 0.0217, 0.6063, 0.8871], ["O", 0.4165, 0.639, 0.5639], ["O", 0.8266, 0.1123, 0.8475], ["O", 0.2168, 0.5699, 0.4333], ["O", 0.6021, 0.261, 0.8997], ["Al", 0.5738, 0.2489, 0.488], ["Al", 0.2184, 0.899, 0.5023], ["O", 0.034, 0.145, 0.2429], ["Al", 0.903, 0.6347, 0.4286], ["Al", 0.8102, 0.1541, 0.6853], ["O", 0.4459, 0.8916, 0.0088], ["Al", 0.9272, 0.8752, 0.5766], ["O", 0.0629, 0.8424, 0.4789], ["N", 0.5815, 0.2683, 0.3205], ["Al", 0.1789, 0.6432, 0.2764], ["O", 0.834, 0.7681, 0.495], ["O", 0.6794, 0.6095, 0.5644], ["Al", 0.3249, 0.3157, 0.7118], ["Al", 0.2122, 0.4038, 0.4357], ["Al", 0.0164, 0.3041, 0.3061], ["O", 0.6055, 0.0234, 0.8289], ["O", 0.329, 0.1644, 0.1899], ["Al", 0.5075, 0.9092, 0.394], ["O", 0.2893, 0.4049, 0.581], ["O", 0.2411, 0.9718, 0.1083]]}, "run_times": ["r²SCAN and HSE06 on the channel's crystal in our DFT code (8 atoms): 8 s on 16 vCPUs (Intel Xeon).", "melt and quench of the insulator on the channel with PET-MAD, 10 runs (296 atoms): 964 to 4,364 s each on 16 vCPUs (AMD EPYC, Intel Xeon).", "r²SCAN relaxation of the stack in our DFT code, 10 runs (392 atoms): 112 to 339 s each on 16 vCPUs (AMD EPYC, Intel Xeon).", "melt, quench and vibrations of the glass with PET-MAD, on its energy's gradient, 6 runs (124 atoms): 2,167 to 2,810 s each on 4 vCPUs (Intel Xeon).", "r²SCAN relaxation of the glass in our DFT code, 6 runs (124 atoms): 77 to 310 s each on 16 vCPUs (AMD EPYC).", "levels of the glass in our DFT code, once with HSE06 and twice with dielectric-dependent PBE0, 6 runs (124 atoms): 127 to 286 s each on 16 vCPUs (AMD EPYC, Intel Xeon)."]}